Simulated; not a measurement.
{"formula": "C24H30Cl4N4O2", "space_group": "P-1", "property": "spin–orbit splittings at the band edges", "method": {"name": "r²SCAN with spin–orbit coupling", "program": "dft", "known_error": "In our tests on 11 semiconductors with no atom heavier than tellurium, r²SCAN's split-off energies were typically 5% under the measured ones (in Carrier and Wei, arXiv:cond-mat/0403409), while its gaps are usually too narrow, and its spin splittings have had only one test against measurement (Sakano et al., arXiv:1205.3005)."}, "notes": ["The bands, and so the gap, were made self-consistent with spin–orbit coupling, with no atom moved.", "The crystal has an inversion, which with time reversal keeps every level twofold, so no band's spins are split.", "Coordinates of k are in the reciprocal axes of the conventional cell.", "The remaining notes are on the crystal's structure and ground state.", "In a crystal of molecules, the gap in r²SCAN+rVV10 was typically 35 to 45% narrower than by G₀W₀ in our tests."], "structure": {"cell": {"a": 8.846, "b": 8.949, "c": 9.556, "alpha": 64.07, "beta": 77.95, "gamma": 68.9}, "sites": [["C", "2i", 0.0101, 0.0258, 0.2905], ["C", "2i", 0.0414, 0.0379, 0.4227], ["C", "2i", 0.0877, 0.0959, 0.1459], ["C", "2i", 0.1549, 0.1225, 0.4044], ["C", "2i", 0.1805, 0.4504, 0.9001], ["C", "2i", 0.1989, 0.1788, 0.1323], ["C", "2i", 0.2035, 0.5441, 0.6122], ["C", "2i", 0.2334, 0.1923, 0.2606], ["C", "2i", 0.2558, 0.5365, 0.7427], ["C", "2i", 0.3713, 0.6183, 0.7219], ["C", "2i", 0.3732, 0.7105, 0.4468], ["C", "2i", 0.4304, 0.7062, 0.5724], ["H", "2i", 0.0606, 0.0875, 0.0445], ["H", "2i", 0.0756, 0.0384, 0.7031], ["H", "2i", 0.0592, 0.4537, 0.8888], ["H", "2i", 0.1135, 0.4847, 0.6189], ["H", "2i", 0.1764, 0.5138, 0.9765], ["H", "2i", 0.1852, 0.134, 0.5027], ["H", "2i", 0.2213, 0.6325, 0.3728], ["H", "2i", 0.2851, 0.1974, 0.9065], ["H", "2i", 0.319, 0.2593, 0.2477], ["H", "2i", 0.3486, 0.6981, 0.0559], ["H", "2i", 0.3936, 0.2561, 0.9909], ["H", "2i", 0.386, 0.8516, 0.905], ["H", "2i", 0.4124, 0.6166, 0.8223], ["H", "2i", 0.4122, 0.7785, 0.3272], ["H", "2i", 0.4815, 0.2267, 0.4494], ["O", "2i", 0.4367, 0.7327, 0.9803], ["N", "2i", 0.2632, 0.6295, 0.4704], ["N", "2i", 0.2751, 0.2611, 0.9799], ["Cl", "2i", 0.1522, 0.6225, 0.2001], ["Cl", "2i", 0.3262, 0.1036, 0.7407]], "relaxed_in": "r²SCAN+rVV10", "starting_structure": "a measured one from the Crystallography Open Database"}, "values": {"r²SCAN_gap_without_the_coupling_eV": 2.83, "r²SCAN_gap_with_the_coupling_eV": 2.83, "valence_top_at": "zone-boundary point k = (0.5, 0.5, 0)", "conduction_bottom_at": "near k = (0.21, 0.08, 0.46)", "valence_spin_splitting_meV": 0, "valence_spin_splitting_coefficient_α_eV_Å": 0, "conduction_spin_splitting_meV": 0, "conduction_spin_splitting_coefficient_α_eV_Å": 0}, "ground_state": {"method": "r²SCAN+rVV10", "program": "dft", "energy_above_hull_meV_per_atom": 176, "magnetic_order": "none"}, "notes_on_the_results": {"notes": ["Without the coupling, neither edge is a threefold level that lies clear of the other bands, so no split-off energy is given."]}, "run_times": {"this_property": ["r²SCAN single point, 2 runs (64 atoms): 14 s (18 k-points) and 23 s (80 k-points) on 16 vCPUs (Intel Xeon).", "r²SCAN single point with band energies, 2 runs (64 atoms, 18 k-points): 19 s (bands at 52 k-points) and 60 s (bands at 97 k-points) on 16 vCPUs (Intel Xeon).", "r²SCAN+SOC single point with band energies (64 atoms, 18 k-points, with a search for the band edges over many further k-points): 23 s on 16 vCPUs (Intel Xeon).", "Together these used 37 vCPU-minutes."]}}